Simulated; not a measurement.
{"formula": "ZnGaPS", "space_group": "R3m", "property": "lattice thermal conductivity", "of": {"temperature_K": 600}, "method": {"name": "the phonons' Boltzmann equation with three-phonon, four-phonon and isotope scattering, and wave-like tunnelling between branches, on forces from r²SCAN", "program": "The DFT code, phono3py 4.13 and FourPhonon 1.3, with our own scripts for the force constants", "known_error": "In our test of r²SCAN near 300 K on 44 crystals that are bonded in three dimensions, it lay typically 13% above single crystals' measured values and 50% above polycrystals', and one in ten was off by a factor of 2."}, "notes": ["The crystal is taken as perfectly ordered, and any mixing of its elements on one kind of site, as in a solid solution, would usually lower the conductivity, and greatly if their masses differ widely.", "The conductivity is a mean over directions, for the perfect lattice as it is at 0 K, whether or not that survives to this temperature.", "The force constants were fitted to the forces in 150 randomly displaced supercells, with Born charges found by perturbation theory with r²SCAN.", "The strongest bonds set the cubic forces' share, which says little of a loosely held atom.", "The carriers' medians are weighted by the heat that each mode carries, and that of the free path needn't be the product of the other two. These medians follow whichever modes still carry the heat, so more scattering can raise them.", "Branches are counted from the lowest at each wavevector.", "The phonons' mesh has 3,249 wavevectors, and a listed mode's share of the heat is that of all its equivalent wavevectors together. The modes nearest Γ also stand for the longer waves that the mesh misses, so their shares, and those of the lowest frequencies, depend on the mesh. The four-phonon rates are sampled at random, so the lifetime and share of a mode that is scattered mostly that way can be far off.", "Tunnelling between branches is in the conductivity, and is left out of the shares of the heat and of the medians.", "The grains' walls are taken to scatter every phonon. The values by axis within one grain have the bulk crystal's tunnelling.", "Wavevectors q are in the reciprocal axes of the conventional cell.", "The remaining notes are on the crystal's structure and ground state.", "The gap in r²SCAN is typically 20 to 30% too narrow, by our tests."], "values": {"conductivity_W_per_m_K": 13, "conductivity_by_axis_W_per_m_K": {"a": 13, "b": 13, "c": 14}, "isotopically_pure_conductivity_W_per_m_K": 14, "conductivity_in_100_nm_grains_W_per_m_K": 5.9, "conductivity_by_axis_within_one_100_nm_grain_W_per_m_K": {"a": 6.1, "b": 6.1, "c": 5.4}, "frequency_below_which_heat_is_carried_in_100_nm_grains_cm-1": {"50%": 75, "90%": 138}, "percent_of_heat_by_the_lowest_three_branches_in_100_nm_grains": 69, "lattice_thermal_diffusivity_mm2_per_s": 6.7, "isochoric_heat_capacity_MJ_per_m3_K": 2.01, "heat_carriers": {"median_free_path_nm": 170, "median_speed_km_per_s": 3.2, "median_lifetime_ps": 52, "percent_of_heat_capacity_that_carries_half_the_heat": 0.58}, "frequency_below_which_heat_is_carried_cm-1": {"50%": 50, "90%": 113}, "percent_of_heat_by_frequency_cm-1": {"0 to 20": 9, "20 to 40": 28, "40 to 60": 26, "60 to 80": 16, "80 to 100": 7, "100 to 120": 6, "120 to 140": 4, "over 140": 4}, "percent_of_heat_by_branch": {"1": 34, "2": 27, "3": 24, "4": 6, "5": 7, "6": 1, "7 to 12": 1}, "modes_that_carry_the_most_heat": [{"branch": 3, "at": "q = (1/19, 0, 0)", "equivalent_wavevectors": 6, "frequency_cm-1": 32, "speed_km_per_s": 6.1, "lifetime_ps": 100, "percent_of_heat": 4.5}, {"branch": 2, "at": "q = (1/19, 0, 0)", "equivalent_wavevectors": 6, "frequency_cm-1": 18, "speed_km_per_s": 3.5, "lifetime_ps": 240, "percent_of_heat": 3.5}, {"branch": 1, "at": "q = (1/19, 0, 1/3)", "equivalent_wavevectors": 6, "frequency_cm-1": 28, "speed_km_per_s": 3.5, "lifetime_ps": 240, "percent_of_heat": 3.4}, {"branch": 3, "at": "q = (0, 0, 1/3)", "equivalent_wavevectors": 2, "frequency_cm-1": 37, "speed_km_per_s": 6.3, "lifetime_ps": 150, "percent_of_heat": 3.1}, {"branch": 3, "at": "q = (1/19, 0, 1/3)", "equivalent_wavevectors": 6, "frequency_cm-1": 44, "speed_km_per_s": 5.5, "lifetime_ps": 84, "percent_of_heat": 3.0}, {"branch": 1, "at": "q = (1/19, 0, 0)", "equivalent_wavevectors": 6, "frequency_cm-1": 16, "speed_km_per_s": 3.2, "lifetime_ps": 230, "percent_of_heat": 2.8}, {"branch": 3, "at": "q = (0, 1/19, 1/3)", "equivalent_wavevectors": 6, "frequency_cm-1": 47, "speed_km_per_s": 5.8, "lifetime_ps": 64, "percent_of_heat": 2.5}, {"branch": 1, "at": "q = (0, 1/19, 1/3)", "equivalent_wavevectors": 6, "frequency_cm-1": 22, "speed_km_per_s": 2.7, "lifetime_ps": 270, "percent_of_heat": 2.2}], "heat_capacity_weighted_anharmonic_linewidth_percent_of_frequency": 2.7, "cubic_forces_at_classical_thermal_displacements_percent_of_harmonic": 24, "four_phonon_percent_of_heat_carrying_phonons_scattering": 19, "tunnelling_percent_of_conductivity": 1}, "structure": {"cell": {"a": 3.834, "c": 18.836}, "sites": [["Zn", "3a", 0, 0, 0], ["Ga", "3a", 0, 0, 0.4972], ["P", "3a", 0, 0, 0.1242], ["S", "3a", 0, 0, 0.6218]], "relaxed_in": "r²SCAN", "starting_structure": "a calculated one from the Materials Project"}, "ground_state": {"method": "r²SCAN", "program": "dft", "energy_above_hull_meV_per_atom": 25, "magnetic_order": "none"}, "notes_on_the_results": {"notes": ["The conductivity would be 24% higher without four-phonon scattering, and 1% lower in the relaxation-time approximation.", "Our own correction for the longest sound waves, which phono3py's mesh samples poorly, gives 13% of the conductivity.", "By the fitted force constants, the lowest optical mode at Γ is 78 cm⁻¹, moving the atoms mostly perpendicular to c, with 40% of its kinetic energy on Zn, 36% on Ga, 13% on P and 11% on S; and the lowest mode of the waves that double the cell, at q = (0, 0, 3/2), is 63 cm⁻¹, moving the atoms mostly perpendicular to c, with 52% of its kinetic energy on Ga, 20% on Zn and 19% on P.", "A separate calculation of its harmonic spectrum, by frozen waves, found no imaginary mode at its own wavevectors."]}, "run_times": {"this_property": ["Drawing of randomly displaced supercells: 1 s on 4 vCPUs (Intel Xeon).", "r²SCAN single point, 14 runs: from 10 s (28 atoms, 20 k-points) to 17 s (32 atoms, 18 k-points) on 16 vCPUs (AMD EPYC), summing to 3.0 min.", "r²SCAN single point, 140 runs: from 9 s (16 atoms, 20 k-points) to 47 s (32 atoms, 12 k-points) on 4 vCPUs, summing to 42 min.", "r²SCAN DFPT permittivity and Born charges with their ground state (4 atoms, 196 k-points, further k-points of its own for the field's response): 3 s on one H100 GPU.", "phono3py and FourPhonon, phonon Boltzmann transport with three-phonon scattering and randomly sampled four-phonon processes, after a fit of force constants to given forces (4 atoms, 3,249 three-phonon q-points): 2.4 min on 16 vCPUs (AMD EPYC).", "Together these used 4.2 vCPU-hours and 3 s of an H100."]}}